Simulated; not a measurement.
{"formula": "Rb3AlAs2", "space_group": "Ibam", "property": "refractive index and optical absorption", "method": {"name": "r²SCAN+rVV10 by independent particles, moved to HSE06's gap, without excitons, local fields, phonons or spin–orbit coupling", "program": "dft", "known_error": "In our tests on 54 crystals with direct gaps over 1.2 eV, it missed the refractive index measured below the gap by 3% on average, while Abbe numbers were about a quarter too high, and absorption near the edge was often only half the measured."}, "notes": ["The onsets share the error of HSE06's gap. In our tests on 150 semiconductors to which it gave 1 to 4 eV, HSE06 missed the measured gap by 0.3 eV on average, and was up to about 1 eV too narrow in ionic ones."], "caution": "Some of these results are doubtful; see the notes after them.", "values": {"refractive_index_at_long_wavelengths": 2.51, "electronic_permittivity": 6.29, "refractive_index_at_589_nm": 2.91, "refractive_index_at_589_nm_by_polarisation": {"along a": 3.03, "along b": 2.85, "along c": 2.86}, "birefringence_at_long_wavelengths": 0.114, "birefringence_at_589_nm": 0.174, "abbe_number": null, "onset_of_direct_absorption_at_1_per_μm_eV": 1.53, "onset_above_band_gap_eV": 0.5, "onset_of_direct_absorption_at_10_per_μm_eV": 2.19, "direct_absorption_at_589_nm_per_μm": 9.2, "efficiency_of_an_ideal_solar_cell_0.5_μm_thick_by_direct_absorption_percent": 18.9}, "structure": {"cell": {"a": 8.088, "b": 14.829, "c": 6.715}, "sites": [["Rb", "4a", 0, 0, 0.25], ["Rb", "8j", 0.2128, 0.3211, 0], ["Al", "4b", 0.5, 0, 0.25], ["As", "8j", 0.1712, 0.5887, 0]], "relaxed_in": "r²SCAN+rVV10", "starting_structure": "a calculated one, made by putting other elements into a structure from the Materials Project or the Crystallography Open Database and relaxing it with the learned potential PET-OMat"}, "ground_state": {"method": "r²SCAN+rVV10", "program": "dft", "energy_above_hull_meV_per_atom": 10, "magnetic_order": "none"}, "notes_on_the_results": {"notes": ["Every transition is moved up by 0.35 eV, which makes the least direct gap 1.03 eV, as in HSE06. That is also its band gap.", "The transition across r²SCAN+rVV10's least direct gap, at Γ, is forbidden or nearly so: its Kane energy 2|p|²/m is under 0.01 eV. The first transition at that point whose mean Kane energy is 1 eV or more lies 0.47 eV higher.", "Direct absorption that is under 1 per μm, but can still matter in a thick piece, begins at the least direct gap of 1.03 eV.", "Some polarisation reaches 1 per μm at 1.49 eV, and at 1.60 eV all of them do, a spread of 0.11 eV. By axis, it is first reached at 1.49 eV along a, 1.55 eV along b and 1.60 eV along c.", "Up to 8 eV, the mean ε₂, smoothed by 0.1 eV, has peaks of 5.6 at 3.3 eV and 9.4 at 4.7 eV.", "Light of 589 nm lies above the direct gap, so the index there is the real part of a complex one, which we haven't tested and which can change fast with the wavelength. The mean index rises by 0.0830 from 656 to 486 nm, for an Abbe number of 23.0, which doesn't count, since the crystal absorbs at or near those wavelengths.", "Sunlight (AM1.5G) offers 46.6 mA/cm² above the band gap of 1.03 eV, of which a film 500 nm thick on a mirror, with no reflection at its front, absorbs 28.2. With only the radiative loss of a perfect absorber with that gap, a film's efficiency would be 18.9%.", "The remaining notes are on the crystal's structure and ground state.", "At its size, the gap in r²SCAN+rVV10 is typically 20 to 40% too narrow, by our tests, and can be under half the real one."]}, "run_times": {"this_property": ["HSE06 single point with band energies (12 atoms, 48 k-points, bands at 3 k-points): 44 s on 16 vCPUs (Intel Xeon).", "r²SCAN+rVV10 single point with independent-particle optics (12 atoms, 96 k-points, 48-point k-mesh for the optics, 130 bands, k·p interpolation between the k-points): 96 s on 4 vCPUs (Intel Xeon).", "r²SCAN+rVV10 single point with independent-particle optics (12 atoms, 96 k-points, 1 k-point for the optics, 21 empty bands): 54 s on 4 vCPUs (Intel Xeon).", "Together these used 22 vCPU-minutes."]}}